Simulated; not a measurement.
{"formula": "Ba2Pt4Ge3As", "space_group": "P-4m2", "property": "electric field gradients and quadrupole couplings", "method": {"name": "r²SCAN", "program": "dft", "known_error": "In our tests on 74 crystals, 83 quadrupole couplings of various elements lay typically 10% from the measured ones, and within 25% four times in five, though small ones can be far off."}, "notes": ["The gradients are for atoms at rest. Vzz is the tensor's principal value of largest size. A coupling is the size of eQVzz/h, for the isotope's tabulated quadrupole moment Q (Stone, IAEA, INDC(NDS)-0833, 2021). A site's number counts its element's sites in the structure's order.", "Spin–orbit coupling is left out, which can move the gradients at and beside Pt. In our tests it moved some heavy elements' by next to nothing, and Bi's in Bi₂Se₃ by over half."], "caution": "Some of these results are doubtful; see the notes after them.", "structure": {"cell": {"a": 4.566, "c": 10.072}, "sites": [["Ba", "2g", 0, 0.5, 0.2559], ["Pt", "1a", 0, 0, 0], ["Pt", "1b", 0.5, 0.5, 0], ["Pt", "2g", 0, 0.5, 0.6165], ["Ge", "1c", 0.5, 0.5, 0.5], ["Ge", "2g", 0, 0.5, 0.8823], ["As", "1d", 0, 0, 0.5]], "relaxed_in": "r²SCAN", "starting_structure": "a calculated one from the Alexandria database"}, "values": {"sites": {"Ba": {"Vzz_1e21_V_per_m2": 1.44, "asymmetry": 0.72, "isotope": "137Ba", "quadrupole_coupling_size_MHz": 8.22, "highest_NQR_line_MHz": 4.45}, "Pt1": {"Vzz_1e21_V_per_m2": null}, "Pt2": {"Vzz_1e21_V_per_m2": null}, "Pt3": {"Vzz_1e21_V_per_m2": null}, "Ge1": {"Vzz_1e21_V_per_m2": -10.8, "asymmetry": 0.0, "isotope": "73Ge", "quadrupole_coupling_size_MHz": 51.4, "highest_NQR_line_MHz": 8.57}, "Ge2": {"Vzz_1e21_V_per_m2": -1.16, "asymmetry": 0.35, "isotope": "73Ge", "quadrupole_coupling_size_MHz": 5.51, "highest_NQR_line_MHz": 0.91}, "As": {"Vzz_1e21_V_per_m2": -10.3, "asymmetry": 0.0, "Vzz_axis": "along c", "isotope": "75As", "quadrupole_coupling_size_MHz": 77.1, "highest_NQR_line_MHz": 38.6}}}, "ground_state": {"method": "r²SCAN", "program": "dft", "energy_above_hull_meV_per_atom": 50, "magnetic_order": "none"}, "notes_on_the_results": {"notes": ["In 10²¹ V/m², Vzz comes out as +15.2 (asymmetry 0.00) at Pt1, +14.9 (asymmetry 0.00) at Pt2 and +4.09 (asymmetry 0.20) at Pt3. That isn't given as a value, since it's what is left of large parts that cancel, on which our codes have disagreed.", "By Löwdin's projections, As's p orbital along the axis of Vzz holds 1.25 electrons, and the two across it 1.10 each on average. These counts move charge from anions to cations, so they compare only between sites with like neighbours, and to about 0.03 electron. In our tests an imbalance of under 0.2 electron followed the gradient poorly.", "At Ba, Ge1 and Ge2, a coarser mesh of k-points may change the gradient by up to a quarter, or by 0.04 × 10²¹ V/m² where it is small."]}, "run_times": {"this_property": ["r²SCAN single point with electric field gradients, 2 runs (10 atoms): 19 s (968 k-points) and 38 s (1,960 k-points) on 16 vCPUs (AMD EPYC).", "r²SCAN single point (10 atoms, 432 k-points): 53 s on 4 vCPUs (AMD EPYC).", "Together these used 19 vCPU-minutes."]}}